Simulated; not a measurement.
{"formula": "Ag8Te3Se", "space_group": "P1", "property": "refractive index and optical absorption", "method": {"name": "r²SCAN by independent particles, moved to HSE06's gap, without excitons, local fields, phonons or spin–orbit coupling", "program": "dft", "known_error": "In our tests on 54 crystals with direct gaps over 1.2 eV, it missed the refractive index measured below the gap by 3% on average, while Abbe numbers were about a quarter too high, and absorption near the edge was often only half the measured."}, "notes": ["If p, d or f levels of Te form a band edge, spin–orbit coupling mixes them, which can brighten a weak or forbidden transition, though not one that parity forbids, and can shrink the spread between polarisations.", "The onsets share the error of HSE06's gap. In our tests on 80 compounds of Cu or Ag, HSE06 missed the measured gap by 0.35 eV on average, and was usually too narrow.", "Coordinates of k are in the reciprocal axes of the conventional cell.", "The remaining notes are on the crystal's structure and ground state.", "r²SCAN puts Cu's and Ag's filled d levels too high, so such a compound's gap is typically 0.6 to 1.1 eV too narrow, and can close."], "caution": "Some of these results are doubtful; see the notes after them.", "structure": {"cell": {"a": 4.668, "b": 7.346, "c": 8.222, "alpha": 84.68, "beta": 90.33, "gamma": 89.51}, "sites": [["Ag", "1a", 0, 0, 0], ["Ag", "1a", 0.014, 0.858, 0.3574], ["Ag", "1a", 0.2311, 0.6224, 0.8378], ["Ag", "1a", 0.3765, 0.5301, 0.3892], ["Ag", "1a", 0.5019, 0.8131, 0.1214], ["Ag", "1a", 0.5261, 0.9679, 0.7669], ["Ag", "1a", 0.7358, 0.2112, 0.2917], ["Ag", "1a", 0.9015, 0.2934, 0.7383], ["Te", "1a", 0.2197, 0.1632, 0.4891], ["Te", "1a", 0.4819, 0.2323, 0.9867], ["Te", "1a", 0.7181, 0.6602, 0.6319], ["Se", "1a", 0.9982, 0.6198, 0.1363]], "relaxed_in": "r²SCAN", "starting_structure": "a calculated one from the Alexandria database"}, "values": {"refractive_index_at_long_wavelengths": 3.58, "electronic_permittivity": 12.9, "refractive_index_at_589_nm": 4.33, "refractive_index_at_589_nm_by_polarisation": {"at 22° from a": 4.0, "at 29° from b": 4.34, "at 26° from c": 4.62}, "birefringence_at_long_wavelengths": 0.166, "birefringence_at_589_nm": 0.616, "abbe_number": null, "onset_of_direct_absorption_at_1_per_μm_eV": 0.75, "onset_above_band_gap_eV": 0.15, "onset_of_direct_absorption_at_10_per_μm_eV": 1.68, "direct_absorption_at_589_nm_per_μm": 19, "efficiency_of_an_ideal_solar_cell_0.5_μm_thick_by_direct_absorption_percent": 16.6}, "ground_state": {"method": "r²SCAN", "program": "dft", "energy_above_hull_meV_per_atom": 25, "magnetic_order": "none"}, "notes_on_the_results": {"notes": ["Every transition is moved up by 0.28 eV, which makes the least direct gap 0.72 eV, as in HSE06. The band gap in HSE06 is 0.60 eV, and without phonons nothing is absorbed between the two.", "The transition across r²SCAN's least direct gap, at a point near k = (0, 0.07, 0), is weak: its Kane energy 2|p|²/m is 0.61 eV, as a mean over polarisations. The first transition at that point whose mean Kane energy is 1 eV or more lies 0.50 eV higher.", "Some polarisation reaches 1 per μm at 0.72 eV, and at 1.05 eV all of them do, a spread of 0.32 eV. The first polarisation lies at 53° from a and the last at 30° from c, 74° apart.", "Up to 8 eV, the mean ε₂, smoothed by 0.1 eV, has a peak of 16 at 3.3 eV.", "Light of 589 nm lies above the direct gap, so the index there is the real part of a complex one, which we haven't tested and which can change fast with the wavelength. The mean index doesn't rise from 656 nm to 486, where it is 4.15 and 3.89, so it has no Abbe number.", "Sunlight (AM1.5G) offers 62.4 mA/cm² above the band gap of 0.60 eV, of which a film 500 nm thick on a mirror, with no reflection at its front, absorbs 55.4 by direct transitions. With only the radiative loss of a perfect absorber with that gap, a film's efficiency would be 16.6%.", "Spin–orbit coupling, which is left out, narrows the least direct gap by 0.06 eV, and may move the onsets by as much."]}, "run_times": {"this_property": ["HSE06 single point with band energies (12 atoms, 54 k-points, bands at 6 k-points): 58 s on 16 vCPUs (AMD EPYC).", "HSE06 single point (12 atoms, 54 k-points): 47 s on 16 vCPUs (AMD EPYC).", "r²SCAN single point with independent-particle optics (12 atoms, 120 k-points, 60-point k-mesh for the optics, 161 bands, k·p interpolation between the k-points): 49 s on 16 vCPUs (AMD EPYC).", "r²SCAN single point with independent-particle optics (12 atoms, 120 k-points, 1 k-point for the optics, 16 empty bands): 34 s on 16 vCPUs (AMD EPYC).", "Together these used 50 vCPU-minutes."]}}